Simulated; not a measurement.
{"series": "Crystals of M(C4H10Se)2Cl4 (C4H10Se is CC[Se]CC)", "what_changes": "the metal M, or the crystal's form", "about": "These values are gathered from the members' own records, and the series may have further members that aren't given here. A pair of members is compared in the methods that have both. The methods disagree on it if two put it in opposite orders, each by more than any stated margin, and it's otherwise too close to tell if one is within that margin. Signs are counted likewise. A percentage is null where the mean size is within the margin. Agreement between methods doesn't show that they're right.", "quantities": [{"quantity": "the static energy of sublimation, in kJ/mol", "methods_and_checks": ["Plane-wave PAW DFT in VASP 6.6.1, at 520 eV, without spin–orbit coupling. rev-vdW-DF2 relaxed the crystal, with its cell and in its starting symmetry unless a mode at Γ proved clearly unstable, and the free molecule. r²SCAN-D4, r²SCAN+rVV10 and, in all but the dearest crystals, PBE0-D4 are single points on those structures. The compound is taken to stay this crystal and to evaporate whole: melting, other crystal forms, the loss of a ligand and decomposition weren't calculated, so a value doesn't show that it can be sublimed. In a check against measurements, rev-vdW-DF2 met our marks for enthalpies and temperatures, but missed our mark for changes between like compounds. They're mostly halides, carbonyls, cyclopentadienyls and β-diketonates, with no amide or alkoxide. Some vibrations, single points and gases' shapes were redone after its first scores. On 69 measured crystals the enthalpy's mean error was 13% in rev-vdW-DF2, 13% in r²SCAN-D4, 19% in r²SCAN+rVV10 and 11% in PBE0-D4, with biases of +8%, +3%, +17% and +3%. Part of that is the measurements', as two of one compound differ by 13% on average, in the 39 that have several. In rev-vdW-DF2 the change between 92 like pairs was off by 14 kJ/mol (81% of its mean size), with the right sign in 40 of the 53 changes of 10 kJ/mol or more. On 29, the kelvins at which a measured pressure is reached were off by 8%, 12%, 8% and 12%, in that order of methods, and the pressures by a mean 1.0, 1.6, 1.0 and 1.7 powers of ten. For the 16 metal-organics, hypothetical packings included, log10 of the calculated pressure over the measured one averaged +1.2, +1.9, +0.1 and +2.4, and 9 M(acac)3's entropies of sublimation were 12 to 20% too high, which r²SCAN+rVV10's high enthalpies offset. Hypothetical packings were off by 24% in 25 enthalpies and 15% in 6 temperatures, in rev-vdW-DF2. The worst temperature, ZrBr4's, was off by -44%."], "members": [{"member": "Ti(C4H10Se)2Cl4 in P2_1/c, COD 4322636", "note": "Free Ti(C4H10Se)2Cl4 has 1 mode under 15 cm⁻¹ in size. Unless it's only a group's turning, such a mode swings too far in the harmonic model, and each may overstate the pressure two to four times.", "rev-vdW-DF2": 136.1, "r²SCAN-D4": 118.2, "r²SCAN+rVV10": 135.1, "PBE0-D4": 119.5}, {"member": "Sn(C4H10Se)2Cl4 in P2_1/c, COD 7006079", "rev-vdW-DF2": 161.9, "r²SCAN-D4": 144.5, "r²SCAN+rVV10": 162.1, "PBE0-D4": 143.8}], "agreement": {"margin": 2.0, "all methods": {"on_each_member's_sign": {"agree": 2, "disagree": 0}, "on_each_pair's_order": {"agree": 1, "disagree": 0}}, "r²SCAN-D4 against rev-vdW-DF2": {"on_each_member's_sign": {"agree": 2, "disagree": 0}, "on_each_pair's_order": {"agree": 1, "disagree": 0}, "mean_difference": -17.6, "mean_absolute_difference_as_percent_of_the_mean_size": 11.8, "mean_absolute_difference_in_changes_between_members_as_percent_of_their_mean_size": 1.9}, "r²SCAN+rVV10 against rev-vdW-DF2": {"on_each_member's_sign": {"agree": 2, "disagree": 0}, "on_each_pair's_order": {"agree": 1, "disagree": 0}, "mean_difference": -0.4, "mean_absolute_difference_as_percent_of_the_mean_size": 0.4, "mean_absolute_difference_in_changes_between_members_as_percent_of_their_mean_size": 4.7}, "PBE0-D4 against rev-vdW-DF2": {"on_each_member's_sign": {"agree": 2, "disagree": 0}, "on_each_pair's_order": {"agree": 1, "disagree": 0}, "mean_difference": -17.3, "mean_absolute_difference_as_percent_of_the_mean_size": 11.6, "mean_absolute_difference_in_changes_between_members_as_percent_of_their_mean_size": 5.8}}}, {"quantity": "the temperature at which the crystal's vapour pressure is 133 Pa, in K", "methods_and_checks": ["Plane-wave PAW DFT in VASP 6.6.1, at 520 eV, without spin–orbit coupling. rev-vdW-DF2 relaxed the crystal, with its cell and in its starting symmetry unless a mode at Γ proved clearly unstable, and the free molecule. r²SCAN-D4, r²SCAN+rVV10 and, in all but the dearest crystals, PBE0-D4 are single points on those structures. The compound is taken to stay this crystal and to evaporate whole: melting, other crystal forms, the loss of a ligand and decomposition weren't calculated, so a value doesn't show that it can be sublimed. Every method shares rev-vdW-DF2's harmonic vibrations. The crystal has no thermal expansion or disorder, which overstates the entropy of sublimation and the pressure. The gas is ideal, with one conformer and any mirror image. Above its melting point the real pressure is the liquid's, which is lower. In a check against measurements, rev-vdW-DF2 met our marks for enthalpies and temperatures, but missed our mark for changes between like compounds. They're mostly halides, carbonyls, cyclopentadienyls and β-diketonates, with no amide or alkoxide. Some vibrations, single points and gases' shapes were redone after its first scores. On 69 measured crystals the enthalpy's mean error was 13% in rev-vdW-DF2, 13% in r²SCAN-D4, 19% in r²SCAN+rVV10 and 11% in PBE0-D4, with biases of +8%, +3%, +17% and +3%. Part of that is the measurements', as two of one compound differ by 13% on average, in the 39 that have several. In rev-vdW-DF2 the change between 92 like pairs was off by 14 kJ/mol (81% of its mean size), with the right sign in 40 of the 53 changes of 10 kJ/mol or more. On 29, the kelvins at which a measured pressure is reached were off by 8%, 12%, 8% and 12%, in that order of methods, and the pressures by a mean 1.0, 1.6, 1.0 and 1.7 powers of ten. For the 16 metal-organics, hypothetical packings included, log10 of the calculated pressure over the measured one averaged +1.2, +1.9, +0.1 and +2.4, and 9 M(acac)3's entropies of sublimation were 12 to 20% too high, which r²SCAN+rVV10's high enthalpies offset. Hypothetical packings were off by 24% in 25 enthalpies and 15% in 6 temperatures, in rev-vdW-DF2. The worst temperature, ZrBr4's, was off by -44%."], "members": [{"member": "Ti(C4H10Se)2Cl4 in P2_1/c, COD 4322636", "note": "Free Ti(C4H10Se)2Cl4 has 1 mode under 15 cm⁻¹ in size. Unless it's only a group's turning, such a mode swings too far in the harmonic model, and each may overstate the pressure two to four times.", "rev-vdW-DF2": 456.0, "r²SCAN-D4": 394.0, "r²SCAN+rVV10": 453.0, "PBE0-D4": 398.0}, {"member": "Sn(C4H10Se)2Cl4 in P2_1/c, COD 7006079", "rev-vdW-DF2": 494.0, "r²SCAN-D4": 438.0, "r²SCAN+rVV10": 495.0, "PBE0-D4": 436.0}], "agreement": {"margin": 5.0, "all methods": {"on_each_member's_sign": {"agree": 2, "disagree": 0}, "on_each_pair's_order": {"agree": 1, "disagree": 0}}, "r²SCAN-D4 against rev-vdW-DF2": {"on_each_member's_sign": {"agree": 2, "disagree": 0}, "on_each_pair's_order": {"agree": 1, "disagree": 0}, "mean_difference": -59.0, "mean_absolute_difference_as_percent_of_the_mean_size": 12.4, "mean_absolute_difference_in_changes_between_members_as_percent_of_their_mean_size": 15.8}, "r²SCAN+rVV10 against rev-vdW-DF2": {"on_each_member's_sign": {"agree": 2, "disagree": 0}, "on_each_pair's_order": {"agree": 1, "disagree": 0}, "mean_difference": -1.0, "mean_absolute_difference_as_percent_of_the_mean_size": 0.4, "mean_absolute_difference_in_changes_between_members_as_percent_of_their_mean_size": 10.5}, "PBE0-D4 against rev-vdW-DF2": {"on_each_member's_sign": {"agree": 2, "disagree": 0}, "on_each_pair's_order": {"agree": 1, "disagree": 0}, "mean_difference": -58.0, "mean_absolute_difference_as_percent_of_the_mean_size": 12.2, "mean_absolute_difference_in_changes_between_members_as_percent_of_their_mean_size": 0.0}}}]}